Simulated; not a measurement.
{"formula": "NaCrGe2O6", "space_group": "C2/c", "property": "dielectric response", "method": {"name": "r²SCAN+U (U = 1 eV on Cr) finite displacements for the vibrations and the Born charges, by forces and Berry phases, and HSE06 perturbation theory for the electronic permittivity, at 0 K, in its magnetic order", "program": "dft", "known_error": "In our tests of this method on magnetic insulators in which HSE06 gave a value, most of them with a U, the electronic permittivity was typically 5% from the measured one (12 crystals, whose mean errors reached 10%), and the static one typically 7% (15, many measured at room temperature, whose mean errors reached 21%)."}, "notes": ["Perturbation theory here doesn't take r²SCAN with spin, so the electronic permittivity is HSE06's, on the same structure.", "The indices and the reflectance, at normal incidence, hold well below the gap and above the vibrations, and the polarisability is by Clausius and Mossotti's relation. A single permittivity is a mean over directions, and the single index and the reflectance follow from the mean electronic permittivity. The principal indices are listed lowest first, and the birefringence is their spread.", "Tensors have x along a and y in the plane of a and b, and a Born tensor is that of the atom at its site's listed position, with a row for each direction of the field. An element's sites are numbered in the structure's order.", "The listed frequencies are harmonic, at Γ and transverse, with each degenerate set given once. Stability away from Γ wasn't calculated.", "The remaining notes are on the crystal's structure and ground state.", "In our tests on oxides, the gap in r²SCAN with a U missed measured ones by 0.5 eV on average, and was about as often too wide as too narrow.", "r²SCAN+U can choose the wrong magnetic order, or give one to a crystal that really has none."], "caution": "The crystal's structure or ground state is in some doubt; see the notes after the results.", "structure": {"cell": {"a": 9.94, "b": 8.828, "c": 5.461, "beta": 107.35}, "sites": [["Na", "4e", 0, 0.1955, 0.25], ["Cr", "4e", 0, 0.588, 0.25], ["Ge", "8f", 0.2097, 0.0967, 0.772], ["O", "8f", 0.1055, 0.4176, 0.1285], ["O", "8f", 0.1369, 0.0167, 0.9975], ["O", "8f", 0.1394, 0.2739, 0.6849]], "relaxed_in": "r²SCAN+U (U = 1 eV on Cr)", "starting_structure": "a measured one from the Crystallography Open Database"}, "values": {"static_permittivity": 8.26, "electronic_permittivity": 3.41, "ionic_permittivity": 4.85, "refractive_index": 1.85, "principal_refractive_indices": [1.831, 1.851, 1.86], "birefringence": 0.029, "reflectance_below_the_gap": 0.089, "electronic_polarisability_Å3_per_formula_unit": 12.2, "static_permittivity_tensor": [[8.27, 0, -0.04], [0, 8.03, 0], [-0.04, 0, 8.48]], "electronic_permittivity_tensor": [[3.45, 0, 0.03], [0, 3.42, 0], [0.03, 0, 3.36]], "born_charges_e": [{"site": "Na", "mean": 1.12, "tensor": [[1.11, 0, -0.02], [0, 1.13, 0], [0, 0, 1.14]]}, {"site": "Cr", "mean": 3.3, "tensor": [[3.44, 0, -0.2], [0, 3.28, 0], [-0.14, 0, 3.18]]}, {"site": "Ge", "mean": 3.54, "tensor": [[3.4, -0.71, 0.1], [-0.24, 3.61, -0.19], [0.09, 0.06, 3.62]]}, {"site": "O1", "mean": -1.94, "tensor": [[-2.2, 0.6, -0.3], [0.51, -1.55, -0.31], [-0.27, -0.22, -2.08]]}, {"site": "O2", "mean": -1.88, "tensor": [[-1.51, -0.26, 0.3], [-0.2, -1.74, 0.69], [0.24, 0.79, -2.39]]}, {"site": "O3", "mean": -1.93, "tensor": [[-1.96, 1.03, 0.01], [0.97, -2.52, 0.04], [0.01, 0.04, -1.31]]}], "infrared_active_frequencies_cm-1": [119, 145, 171, 199, 211, 215, 224, 232, 248, 249, 283, 291, 354, 374, 376, 427, 441, 466, 493, 509, 520, 720, 733, 810, 822, 840, 922], "permittivity_that_each_adds": [0.04, 0.3, 0.03, 0.21, 0.29, 0.21, 0.24, 0.47, 0.01, 0.0, 0.0, 0.34, 0.33, 0.01, 0.18, 0.27, 0.52, 0.21, 0.09, 0.17, 0.09, 0.34, 0.0, 0.19, 0.23, 0.03, 0.02], "other_optical_frequencies_cm-1": [91, 111, 120, 139, 160, 174, 196, 204, 233, 244, 250, 269, 289, 296, 328, 329, 371, 409, 412, 459, 464, 478, 534, 552, 747, 772, 799, 816, 862, 926], "highest_polar_longitudinal_frequency_cm-1": 954}, "ground_state": {"method": "r²SCAN+U", "program": "dft", "energy_above_hull_meV_per_atom": 0, "magnetic_order": "ferromagnetic", "kind_of_order_is_decided_in_this_method": false}, "notes_on_the_results": {"notes": ["Of the 4.85 that the ions add to the mean permittivity, 0.52 comes from the vibration at 441 cm⁻¹ (kinetic energy 44% Cr, 42% O and 13% Ge) and 0.47 from that at 232 cm⁻¹ (54% O and 38% Ge). The lowest vibration that adds 0.1 or more is at 145 cm⁻¹ (56% Na, 23% O and 13% Cr), and adds 0.30. The polar vibrations' mean frequency, weighted by what each adds and taken over inverse squares, is 279 cm⁻¹.", "The lowest optical vibration's kinetic energy is 57% O and 43% Ge, and the highest one's 96% O.", "The structure's symmetry forbids piezoelectricity.", "For comparison, the crystal was relaxed again and calculated wholly in PBEsol, with a U of 2.8 eV on Cr. Its volume there is 0.1% larger. Its gap on the k-mesh is then 2.47 eV. That gives a mean electronic permittivity of 3.99 and a static one of 9.24, with the lowest vibration at 87 cm⁻¹. That relaxation, and any run in PBEsol with phonons or Berry phases, count in this record's times, but not in its values.", "The remaining notes are on the crystal's structure and ground state.", "The magnetic order is undecided, since the lowest states are too close to rank with confidence.", "The gap depends on the order: in r²SCAN+U and on the same k-points, another state, with opposed spins and no net moment, has a gap that is 0.12 eV wider."]}, "run_times": {"this_property": ["r²SCAN+U finite-difference Γ-point phonons with their ground state (20 atoms, 45 k-points, spin-polarised): 2.8 min on 16 vCPUs (AMD EPYC).", "r²SCAN+U single point with Berry-phase polarisation, 31 runs (20 atoms, 80 k-points, spin-polarised): 14 to 28 s each on 16 vCPUs, summing to 11 min.", "HSE06 single point (20 atoms, 12 k-points, spin-polarised): 18 s on 16 vCPUs (AMD EPYC).", "HSE06 DFPT permittivity and Born charges with their ground state (20 atoms, 12 k-points, further k-points of its own for the field's response, spin-polarised): 4.8 min on 16 vCPUs (AMD EPYC).", "PBEsol+U single point (20 atoms, 45 k-points, spin-polarised): 15 s on 4 vCPUs (AMD EPYC).", "PBEsol+U single point (20 atoms, 168 k-points, spin-polarised): 14 s on 16 vCPUs (AMD EPYC).", "PBEsol+U relaxation (20 atoms, 45 k-points, spin-polarised, 5 steps): 11 s on 16 vCPUs (AMD EPYC).", "PBEsol+U single point with band energies, 3 runs (20 atoms, 168 k-points, spin-polarised): from 17 s (bands at 34 k-points) to 21 s (bands at 107 k-points) on 16 vCPUs (AMD EPYC), summing to 57 s.", "PBEsol+U DFPT Γ-point phonons, permittivity and Born charges with their ground state (20 atoms, 60 k-points, further k-points of its own for the field's response, spin-polarised): 99 s on 16 vCPUs (AMD EPYC).", "Together these used 5.9 vCPU-hours."]}}